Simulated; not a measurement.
{"formula": "AlF3", "space_group": "Pm-3m", "property": "surface energy and band edges", "of": {"face": "(2 1 0)", "termination": "half a plane of AlF2, with F at 0.80 Å beneath it as cut"}, "method": {"name": "r²SCAN on a slab, with HSE06 for the band edges that are marked so", "program": "dft", "known_error": "In our tests on ten faces, ionisation energies were on average 0.4 eV off in HSE06 and 0.8 in r²SCAN, and up to 1.1 and 1.7 too low (MgO), and seven faces' affinities 0.3 and 0.4 eV off on average, and up to 0.9 and 1.2; the surface energy is untested."}, "notes": ["The band edges are the crystal's own, and leave out the face's states in the gap.", "The cut leaves half of one plane on each side, and a face that ends in a whole plane can have very different values.", "The cut breaks 13.8 Al–F (1.80 Å) bonds per nm², for the two new faces together.", "The slab is bare and stoichiometric. A learned potential (PET-OMat) chose its cut and starting positions, from which r²SCAN relaxed it, with its middle held. A reconstruction may have been missed.", "The remaining notes are on the crystal's structure and ground state.", "A real form can lie above another if it is made at high pressure or temperature. DFT can also misrank two forms, as r²SCAN puts rutile above anatase, and hcp Co above bcc.", "The gap of a halide in r²SCAN is typically 25 to 35% too narrow, by our tests."], "caution": "Some of these results are doubtful; see the notes after them.", "structure": {"cell": {"a": 3.596}, "sites": [["Al", "1a", 0, 0, 0], ["F", "3d", 0.5, 0, 0]], "relaxed_in": "r²SCAN", "starting_structure": "a calculated one from the Materials Project", "slab": {"atoms": 88, "thickness_A": 17.7, "surface_cell": {"a": 7.19, "b": 8.04, "gamma": 90.0}}}, "values": {"surface_energy_J_per_m2": 0.94, "ionisation_energy_eV": 11.99, "electron_affinity_eV": 3.33, "ionisation_energy_hse06_eV": 13.17, "electron_affinity_hse06_eV": 3.05, "gap_at_face_eV": 6.5, "filled_surface_states_above_valence_top_eV": 1.98, "empty_surface_states_below_conduction_bottom_eV": 0.18, "tensile_surface_stress_averaged_over_directions_N_per_m": 2.1, "outer_atoms_move_out_from_slab_middle_A": {"F": {"least": 0.01, "greatest": 0.72}, "Al": -0.83}}, "ground_state": {"method": "r²SCAN", "program": "dft", "energy_above_hull_meV_per_atom": 10, "magnetic_order": "none"}, "notes_on_the_results": {"notes": ["Relaxing forms new Al–F bonds of 1.78 Å in place of severed ones.", "It moves Al atoms by up to 2.0 Å, so the values are of a face that has rearranged, and may no longer end as it was cut.", "The gap is wider than any in our tests, so the band edges may be off by more than in those.", "The remaining notes are on the crystal's structure and ground state.", "The crystal's relaxation began in space group P321 with 12 atoms in the primitive cell, and ended within 0.03 Å of the higher symmetry of space group Pm-3m.", "The crystal lies 10 meV per atom above another structure of this formula, a measured one (COD 1000467) in space group R-3c."]}, "run_times": {"this_property": ["The learned potential PET-OMat, first guess at the structure, which DFT may not use (4 atoms): 8 s on 4 vCPUs (Intel Xeon).", "The learned potential PET-OMat, screening and relaxations of candidate slabs, 3 runs (at most 128 atoms): from 53 s (1 face) to 4.5 min (7 faces) on 16 vCPUs (AMD EPYC), summing to 7.6 min.", "r²SCAN relaxation in a fixed cell, 6 runs (cell with vacuum): from 7 s (32 atoms, 16 k-points, 5 steps) to 38 s (88 atoms, 6 k-points, 6 steps) on 16 vCPUs (AMD EPYC), summing to 1.7 min.", "r²SCAN single point, 10 runs: from 4 s (8 atoms, 112 k-points) to 34 s (32 atoms, 24 k-points, cell with vacuum) on 4 vCPUs (AMD EPYC), summing to 2.8 min.", "r²SCAN single point, 2 runs (9 k-points, cell with vacuum): 20 s (56 atoms) and 23 s (88 atoms) on 16 vCPUs (AMD EPYC).", "r²SCAN single point with band energies, 3 runs (cell with vacuum): from 16 s (48 atoms, 16 k-points, bands at 17 k-points) to 58 s (88 atoms, 9 k-points, bands at 16 k-points) on 16 vCPUs (AMD EPYC), summing to 1.7 min.", "r²SCAN single point with band energies, 2 runs (4 atoms, bands at 1 k-point): 4 s (108 k-points) and 4 s (128 k-points) on 4 vCPUs (AMD EPYC).", "HSE06 single point with band energies (4 atoms, 108 k-points, bands at 1 k-point): 4 s on 16 vCPUs (AMD EPYC).", "HSE06 single point, 3 runs (cell with vacuum): from 41 s (32 atoms, 9 k-points) to 8.0 min (56 atoms, 4 k-points) on 16 vCPUs (AMD EPYC), summing to 9.5 min.", "Together these used 5.9 vCPU-hours.", "These runs were for 3 cuts of its faces together."]}}